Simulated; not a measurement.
{"defect": "a vacancy of P", "place": "2.0 Å into the InP from interface 1, the upper cation-terminated (001) face of InP under Al₂O₃", "stack": "Al₂O₃ on In-terminated InP(001)", "series": ["the P vacancy in a stack of Al₂O₃ on In-terminated InP(001), by its depth at interface 1, the upper cation-terminated (001) face of InP under Al₂O₃"], "model": "The clean cell has 262 atoms and is 11.8 × 11.8 Å in the plane. It repeats 19 Å of InP and 13 Å of amorphous Al₂O₃, with no vacuum. The cell is a periodic stack of 19 Å of InP(001), at its own r²SCAN lattice in the plane, and 13 Å of amorphous Al₂O₃, of about 3.2 g/cm³. The channel's two faces have 34 In–O and 2 In–H bonds. The film has just enough oxygen to close every shell. The learned potentials NEP89 and PET-MAD melted the film and cooled it over about 140 ps, with restraints that kept the faces' chosen bonds, the layers and a small dipole, and kept it from crystallising. It was chosen from several such quenches for a clean gap and a weak field in the channel, in r²SCAN, as Al₂O₃ on cation-terminated In₀.₅Ga₀.₅As(001), whose elements were then changed. r²SCAN made and undid 12 defects in it, to let it settle, and relaxed its atoms and its period. A real interface has many local structures, and this is only one model. The disorder of so small a cell leaves a built-in field of about 0.5 V/nm in the film, in HSE06, which shifts its levels with depth.", "method": "Plane-wave PAW DFT in our DFT code, with waves that fade out about a cutoff of 510 eV and end at 561, the one k-point (¼, ¼, ¼) and 0.01 eV of Gaussian smearing. The meta-GGA r²SCAN and the screened hybrid HSE06 each relaxed all the atoms, at a fixed lattice. The learned potential PET-MAD, which knows no charge, relaxed 78 starts near this site and proposed 32 forms. Rough neutral single points, and then the relaxed states' orbitals, suggested which charges could be stable with the Fermi level between about -0.2 and 1.6 eV on HSE06's scale below. No charge past ±4 was tried, nor past ±2 in a cell that differs from the clean one only by an O atom or an added H. r²SCAN relaxed the likeliest forms, and some that were built by rule, with the charge +3, +2, +1, 0, −1, −2, −3 or −4. In each charge that it held, it also relaxed any new form among the lowest two that another learned potential found from those forms and 32 or more distortions. That search had two rounds, whose starts and forms are counted together, repeats included. The second had more and other distortions, and handed up to twice as many forms to r²SCAN. HSE06 relaxed the lowest of them and further starts, with the charge +3, +2, +1, 0, −1, −2 or −3. Each charge's lowest state was then solved again, in every functional, with a free spin and a search for lower electronic states. A charge counts only if it stays at the defect. Its periodic images are removed by this study's own solution of Komsa and Pasquarello's model, with a Gaussian charge and a fitted dipole between layers of calculated permittivity, lined up at the far atoms. As a check, HSE06 relaxed each state again in a cell of twice the area, without that search. A layer's band edges are calculated apart, in the same functional on a k-mesh, and lined up by the potential at its inner atoms. They are the bulk material's, and lack a thin layer's confinement, though a monolayer's are those of the lone sheet. A crystal's have r²SCAN's shift from spin–orbit coupling, which nothing else has, and a glass's lie in the tails of its bands. No energy has vibrations or temperature.", "known_errors": "Against 10 measured levels of dangling bonds at Si and SiC under SiO₂, HSE06 was 0.58 eV off on average (28% of the gap). That failed our check, as it did no better between like cases than predicting no change. On Si its +1/0 levels were on average 0.31 eV too low (28%), and its 0/−1 levels 0.13 eV too high (12%). On SiC those of a C adatom over a second-layer C, which may not be the measured centre, were 2.01 eV too high (62%). Against 46 measured levels of main-group defects in bulk crystals, placed in the middle of such stacks' channels, HSE06 gave a value for 43, and was 0.13 eV off on average (7% of the gap). That missed our marks, but beat predicting no change between like cases. Against 24 measured levels of transition metals placed likewise, HSE06 was 0.18 eV off on average (13% of the gap). That passed our check. Against 9 measured levels in insulators, which are less surely assigned, HSE06 gave a value for 7, and was 0.54 eV off on average (8% of the insulator's calculated gap), mostly too low. That missed our marks, but beat predicting no change between like cases. Against 36 measured valence offsets at insulators, HSE06 was 0.73 eV off on average (36% of their size), mostly too low. That missed our marks, but beat predicting no change between like cases. HSE06's isotropic hyperfine couplings were a median of 22% from 9 measured ones. That missed our marks, but beat predicting no change between like cases. This stack's HSE06 barrier for electrons from the valence edge of InP into amorphous Al₂O₃, as a mean over its interfaces, is 0.16 eV (4%) over the median of 2 laboratories' measurements, which span 0.6 eV. A 4×4 k-mesh moved r²SCAN's formation energies of seven defects by up to 0.03 eV (about 1%) in a stack on Si that is 12 Å wide, and a Si vacancy's by 0.18 eV (about 5%) in one of 11 Å. The search for forms had one round unless the method says two, and it can miss a lower one, above all in a glass. After one round, a harder search put some charge over 0.1 eV lower in r²SCAN in 18 of 70 random defects, by 0.55 eV on average (19% of those formation energies) and up to 1.3. After two, a third round did so in 8 of 50 others, by 0.47 eV on average (23% of those formation energies) and up to 1.0. A state with fewer than two unpaired electrons had our DFT code's light search for lower electronic states, and its standard one lowered none of 180 such states. In 139 defects, VASP's r²SCAN levels on the same structures differed by 0.02 eV on average (0.8% of the first layer's HSE06 gap).", "notes": ["In HSE06 these atoms have left their sites in the clean stack, by up to 1.7 Å: in charge +1, 0 and −1, In99. The energies and levels of such a charge include that rearrangement.", "In charge +1 the atoms ended in different forms in HSE06 and r²SCAN, so part of their difference is one of structure.", "In HSE06's charge −1 the atoms that have moved or rebonded reach nearly or right across the cell, so that form may need its own periodic images. ", "In a cell of twice the area, charge 0 didn't stay at the defect or gave no result, so it may be bound only by the small cell.", "At a level outside the gap of InP, one of the two charges would in time give its carrier to those bands. It stays at the defect here, since this thin cell's gap is wider or its own atoms hold it.", "In the cell of twice the area, the stack rearranged far from the defect in charge +1, so that gives no check."], "conventions": "Edges, levels and orbitals count from each functional's own valence edge of InP, where that layer comes nearest to the defect. A formation energy has the Fermi level there, and exchanges atoms with black P. A solid element has its r²SCAN structure, a dense k-mesh, and no spin unless it's Cr, Mn, Fe, Co or Ni. Atoms keep their numbers in the clean stack. The near atoms' places count from the defect's centre, with z across the layers. Each is at its periodic image nearest that, so a bond may cross the cell's edge. An IAO charge is an atom's charge in our DFT code's intrinsic atomic orbitals. A distortion includes any shift of whole layers against each other, which so small a cell can exaggerate.", "the_site_in_the_clean_stack_in_HSE06": {"atoms": [{"atom": "P89", "bonds_angstrom": ["In 2.537", "In 2.544", "In 2.576", "In 2.611"], "bond_angles_degrees": [100.0, 108.6, 109.0, 109.1, 111.0, 118.2], "iao_charge": -0.33}], "distances_between_its_neighbours_angstrom": [3.92, 4.13, 4.17, 4.19, 4.25, 4.45]}, "band_edges_eV": {"HSE06": {"InP": {"valence": 0.0, "conduction": 1.32}, "amorphous Al₂O₃": {"valence": -1.73, "conduction": 3.7}}, "HISS": {"InP": {"valence": 0.0, "conduction": 1.7}, "amorphous Al₂O₃": {"valence": -2.2, "conduction": 4.31}}, "TASK": {"InP": {"valence": 0.0, "conduction": 1.78}, "amorphous Al₂O₃": {"valence": -1.27, "conduction": 4.85}}, "r²SCAN": {"InP": {"valence": 0.0, "conduction": 1.0}, "amorphous Al₂O₃": {"valence": -1.17, "conduction": 3.21}}, "G₀W₀ from HSE06, in the bulk crystal, on HSE06's scale, with no like correction to the defect's levels": {"known_error": "G₀W₀'s edges aren't shown to be better than the hybrids'. It has no vertex terms or vibrations, its gap of Si is 1.41 eV, or 26% over the 1.12 measured at room temperature, and a start from r²SCAN made seven crystals' gaps 6 to 15% narrower.", "InP": {"valence": -0.57, "conduction": 0.9}}}, "lowest held charges as the Fermi level rises through the gap of InP": {"HSE06": ["+1", "0", "−1"], "HISS": ["+3", "+1", "0", "−1"], "TASK": ["+1", "0", "−1"], "r²SCAN": ["+1", "0", "−1"]}, "charge_transition_levels": [{"charges": "+3/+2", "eV": {"HSE06": 0.58, "HISS": 0.73, "TASK": 0.13, "r²SCAN": 0.24}, "against InP": {"in the gap": ["HSE06", "HISS", "TASK", "r²SCAN"]}, "in_HSE06": {"both_charges_can_be_the_lowest": false, "mass_weighted_distortion_angstrom_root_u": 8.7, "from the edges of InP, eV": {"over_valence": 0.58, "under_conduction": 0.74}, "from the edges of amorphous Al₂O₃, eV": {"over_valence": 2.31, "under_conduction": 3.13}, "at the fixed atoms of charge +3": {"relaxation_energy_eV": 0.65}, "eV in a cell of twice the area": 0.61}}, {"charges": "+3/+1", "eV": {"HSE06": -0.01, "HISS": 0.14, "TASK": -0.28, "r²SCAN": -0.33}, "against InP": {"under the valence edge": ["HSE06", "TASK", "r²SCAN"], "in the gap": ["HISS"]}, "in_HSE06": {"both_charges_can_be_the_lowest": true, "note": "The two charges differ in their bonds, so the distortion and any relaxation energy include that rebonding, which may have a barrier.", "from the edges of InP, eV": {"over_valence": -0.01, "under_conduction": 1.33}, "from the edges of amorphous Al₂O₃, eV": {"over_valence": 1.72, "under_conduction": 3.72}}}, {"charges": "+2/+1", "eV": {"HSE06": -0.6, "HISS": -0.46, "TASK": -0.68, "r²SCAN": -0.9}, "against InP": {"under the valence edge": ["HSE06", "HISS", "TASK", "r²SCAN"]}, "in_HSE06": {"both_charges_can_be_the_lowest": false, "note": "The two charges differ in their bonds, so the distortion and any relaxation energy include that rebonding, which may have a barrier.", "from the edges of InP, eV": {"over_valence": -0.6, "under_conduction": 1.92}, "from the edges of amorphous Al₂O₃, eV": {"over_valence": 1.13, "under_conduction": 4.31}, "at the fixed atoms of charge +2": {"relaxation_energy_eV": 1.64}}}, {"charges": "+1/0", "eV": {"HSE06": 1.2, "HISS": 1.42, "TASK": 0.94, "r²SCAN": 0.88}, "against InP": {"in the gap": ["HSE06", "HISS", "TASK", "r²SCAN"]}, "in_HSE06": {"both_charges_can_be_the_lowest": true, "from the edges of InP, eV": {"over_valence": 1.2, "under_conduction": 0.12}, "from the edges of amorphous Al₂O₃, eV": {"over_valence": 2.93, "under_conduction": 2.5}, "at the fixed atoms of charge +1": {"relaxation_energy_eV": 0.6}, "at the fixed atoms of charge 0": {"relaxation_energy_eV": 0.49}}}, {"charges": "0/−1", "eV": {"HSE06": 1.26, "HISS": 1.54, "TASK": 1.15, "r²SCAN": 0.99}, "against InP": {"in the gap": ["HSE06", "HISS", "TASK", "r²SCAN"]}, "in_HSE06": {"both_charges_can_be_the_lowest": true, "note": "The two charges differ in their bonds, so the distortion and any relaxation energy include that rebonding, which may have a barrier.", "from the edges of InP, eV": {"over_valence": 1.26, "under_conduction": 0.06}, "from the edges of amorphous Al₂O₃, eV": {"over_valence": 2.99, "under_conduction": 2.44}, "at the fixed atoms of charge 0": {"relaxation_energy_eV": 0.53}, "at the fixed atoms of charge −1": {"relaxation_energy_eV": 0.91}}}], "U = E(q+1) + E(q−1) − 2E(q), in eV, by q": {"+2": {"HSE06": -1.18, "HISS": -1.19, "TASK": -0.81, "r²SCAN": -1.14}, "+1": {"HSE06": 1.8, "HISS": 1.87, "TASK": 1.62, "r²SCAN": 1.77}, "0": {"HSE06": 0.06, "HISS": 0.12, "TASK": 0.22, "r²SCAN": 0.11}, "−1": {"r²SCAN": 0.55}}, "charge_states": [{"charge": "+3", "formation_energy_eV": {"HSE06": 0.75, "HISS": 0.46, "r²SCAN": 1.67}, "in_HSE06": {"net_spin_moment_mu_B": 0, "atoms": [{"atom": "In98", "bonds_angstrom": {"O110": 2.022, "O107": 2.039, "O113": 2.171, "P90": 2.405}, "bond_angles_degrees": [77.1, 97.7, 100.6, 104.7, 111.0, 142.6], "iao_charge": 1.01, "iao_charge_in_the_clean_stack": 0.81}, {"atom": "In84", "bonds_angstrom": {"P74": 2.467, "P75": 2.484, "P92": 2.506}, "bond_angles_degrees": [116.8, 117.8, 121.0], "iao_charge": 0.47, "iao_charge_in_the_clean_stack": 0.33}, {"atom": "In81", "bonds_angstrom": {"P78": 2.494, "P73": 2.496, "P94": 2.501}, "bond_angles_degrees": [114.5, 118.3, 122.3], "iao_charge": 0.46, "iao_charge_in_the_clean_stack": 0.33}, {"atom": "In99", "bonds_angstrom": {"O105": 2.063, "O184": 2.089, "O111": 2.132, "P96": 2.596}, "bond_angles_degrees": [74.3, 88.7, 92.9, 118.7, 126.2, 146.7], "iao_charge": 1.12, "iao_charge_in_the_clean_stack": 1.0}, {"atom": "In101", "bonds_angstrom": {"O108": 2.095, "O235": 2.218, "P95": 2.629, "P90": 2.748}, "bond_angles_degrees": [82.3, 103.4, 106.5, 113.6, 115.3, 126.5], "iao_charge": 0.97, "iao_charge_in_the_clean_stack": 0.97}, {"atom": "O113", "bonds_angstrom": {"Al180": 1.796, "Al210": 1.903, "In98": 2.171}, "bond_angles_degrees": [91.6, 123.0, 138.9], "iao_charge": -0.87, "iao_charge_in_the_clean_stack": -0.88}], "distances_across_the_defect_angstrom": {"In98–In81": 4.98, "In84–In81": 5.12, "In84–In99": 5.22, "In81–In99": 5.36, "In98–In84": 5.57, "In98–In99": 5.59}, "new_bonds_angstrom": {"In98–O113": 2.17}, "broken_bonds_angstrom": {"In101–O113": 2.6}, "largest_move_of_a_host_atom_angstrom": {"within 5 Å": 1.07, "beyond": 0.32}, "localised_orbitals": [{"eV": 1.14, "spin": "both", "filling": 0.0, "share_on_the_near_atoms": 0.56, "largest_shares": {"In99": 0.11, "In81": 0.1, "In84": 0.09, "P96": 0.06}}, {"eV": 1.28, "spin": "both", "filling": 0.0, "share_on_the_near_atoms": 0.46, "largest_shares": {"In81": 0.13, "In84": 0.12, "P73": 0.03, "In101": 0.03}}, {"eV": 1.52, "spin": "both", "filling": 0.0, "share_on_the_near_atoms": 0.54, "largest_shares": {"In84": 0.15, "In99": 0.11, "In81": 0.06, "P96": 0.06}}], "included_correction_for_periodic_images_eV": 0.46, "near_atoms_angstrom": {"In84": [1.78, 1.71, -1.9], "In99": [-1.55, 1.76, 2.13], "In81": [-1.84, -1.91, -1.77], "O107": [-0.17, -2.55, 2.09], "O111": [-0.97, 0.04, 3.25], "In98": [1.79, -2.68, 1.54], "O105": [-0.17, 3.25, 1.83], "O137": [1.84, 1.32, 3.07], "P96": [-2.9, 2.68, 0.11], "Al145": [-0.51, -1.66, 3.59], "O110": [2.93, -1.4, 2.61], "P75": [-0.09, 2.92, -2.99], "P92": [3.05, 2.9, -0.09], "P74": [2.94, -0.14, -3.05], "P78": [-3.0, -0.07, -3.0], "P73": [-0.01, -3.01, -3.05], "P94": [-3.08, -3.08, 0.06], "P90": [3.23, -3.45, -0.23], "O184": [-1.83, 2.27, 4.14], "O113": [2.57, -3.94, 3.12], "Al210": [2.82, -2.44, 4.26], "In101": [4.73, -4.54, 1.81], "O108": [-5.58, -3.29, 2.57], "Al180": [2.37, -5.61, 3.74], "O235": [4.1, 5.69, 3.21], "P95": [5.81, -5.87, -0.18]}}, "change of HSE06's formation energy in a cell of twice the area, eV": -0.03}, {"charge": "+2", "formation_energy_eV": {"HSE06": 1.33, "HISS": 1.19, "r²SCAN": 1.92}, "in_HSE06": {"net_spin_moment_mu_B": 1, "atoms": [{"atom": "In98", "bonds_angstrom": {"O110": 2.024, "O107": 2.045, "O113": 2.156, "P90": 2.404}, "bond_angles_degrees": [77.3, 97.7, 100.0, 105.1, 109.9, 143.4], "iao_charge": 1.0, "iao_charge_in_the_clean_stack": 0.81}, {"atom": "In84", "bonds_angstrom": {"P74": 2.558, "P75": 2.578, "P92": 2.624}, "bond_angles_degrees": [103.4, 104.7, 109.7], "iao_charge": 0.19, "iao_charge_in_the_clean_stack": 0.33}, {"atom": "In81", "bonds_angstrom": {"P78": 2.499, "P73": 2.502, "P94": 2.524}, "bond_angles_degrees": [114.9, 115.9, 120.1], "iao_charge": 0.43, "iao_charge_in_the_clean_stack": 0.33}, {"atom": "In99", "bonds_angstrom": {"O105": 2.055, "O184": 2.115, "O111": 2.129, "P96": 2.591}, "bond_angles_degrees": [73.9, 89.1, 91.9, 119.4, 124.2, 147.4], "iao_charge": 1.11, "iao_charge_in_the_clean_stack": 1.0}, {"atom": "In101", "bonds_angstrom": {"O108": 2.094, "O235": 2.231, "P95": 2.586, "P90": 2.732}, "bond_angles_degrees": [84.2, 106.1, 111.1, 112.1, 114.8, 123.9], "iao_charge": 0.94, "iao_charge_in_the_clean_stack": 0.97}, {"atom": "O113", "bonds_angstrom": {"Al180": 1.776, "Al210": 1.872, "In98": 2.156}, "bond_angles_degrees": [92.7, 125.3, 139.2], "iao_charge": -0.89, "iao_charge_in_the_clean_stack": -0.88}], "distances_across_the_defect_angstrom": {"In84–In81": 4.37, "In84–In99": 4.61, "In98–In81": 4.89, "In98–In84": 5.0, "In81–In99": 5.22, "In98–In99": 5.55}, "new_bonds_angstrom": {"In98–O113": 2.16}, "broken_bonds_angstrom": {"In101–O113": 2.83}, "largest_move_of_a_host_atom_angstrom": {"within 5 Å": 1.09, "beyond": 0.45}, "hirshfeld_spins": {"In84": 0.45, "P75": 0.08, "P74": 0.08}, "hyperfine_couplings_MHz": [{"atom": "In84", "isotope": "In-115", "isotropic": 2892.1, "principal_values": [2770.2, 2776.4, 3129.8]}, {"atom": "P75", "isotope": "P-31", "isotropic": 106.1, "principal_values": [76.9, 79.5, 162.0]}, {"atom": "P74", "isotope": "P-31", "isotropic": 99.9, "principal_values": [71.5, 74.1, 154.1]}, {"atom": "P92", "isotope": "P-31", "isotropic": 70.1, "principal_values": [52.9, 54.6, 102.9]}], "localised_orbitals": [{"eV": -0.09, "spin": "up", "filling": 1.0, "share_on_the_near_atoms": 0.71, "largest_shares": {"In84": 0.36, "P75": 0.09, "P74": 0.08, "P92": 0.05}}, {"eV": 0.96, "spin": "down", "filling": 0.0, "share_on_the_near_atoms": 0.74, "largest_shares": {"In84": 0.3, "In81": 0.1, "P75": 0.06, "P74": 0.06}}, {"eV": 1.43, "spin": "up", "filling": 0.0, "share_on_the_near_atoms": 0.51, "largest_shares": {"In81": 0.19, "In84": 0.05, "P73": 0.04, "P78": 0.04}}, {"eV": 1.53, "spin": "down", "filling": 0.0, "share_on_the_near_atoms": 0.41, "largest_shares": {"In81": 0.12, "In84": 0.06, "In101": 0.04, "P73": 0.04}}], "included_correction_for_periodic_images_eV": 0.22, "near_atoms_angstrom": {"In84": [1.35, 1.26, -1.51], "In81": [-1.74, -1.82, -1.74], "In99": [-1.51, 1.73, 2.08], "O107": [-0.16, -2.56, 2.08], "O111": [-0.96, 0.03, 3.24], "In98": [1.8, -2.69, 1.52], "O105": [-0.16, 3.25, 1.82], "O137": [1.82, 1.31, 3.08], "P96": [-2.89, 2.66, 0.1], "Al145": [-0.5, -1.66, 3.58], "P92": [2.98, 2.81, -0.16], "P75": [-0.04, 2.88, -2.95], "O110": [2.92, -1.4, 2.61], "P74": [2.91, -0.1, -3.0], "P78": [-2.99, -0.07, -3.0], "P73": [0.02, -3.02, -3.05], "P94": [-3.05, -3.05, 0.03], "P90": [3.26, -3.47, -0.22], "O184": [-1.83, 2.26, 4.11], "O113": [2.49, -3.92, 3.16], "Al210": [2.8, -2.43, 4.25], "In101": [4.83, -4.59, 1.72], "O108": [-5.57, -3.29, 2.55], "Al180": [2.37, -5.6, 3.72], "O235": [4.1, 5.72, 3.19], "P95": [5.84, 5.89, -0.25]}}, "change of HSE06's formation energy in a cell of twice the area, eV": 0.0, "higher_forms_without_the_electronic_search": {"r²SCAN": [{"eV_higher": 0.05, "net_spin_moment_mu_B": 1, "new_bonds_angstrom": {"In98–O113": 2.2}, "broken_bonds_angstrom": {"In101–O113": 2.62}}, {"eV_higher": 0.27, "net_spin_moment_mu_B": 1}]}}, {"charge": "+1", "formation_energy_eV": {"HSE06": 0.73, "HISS": 0.74, "r²SCAN": 1.02}, "in_HSE06": {"net_spin_moment_mu_B": 0, "atoms": [{"atom": "In98", "bonds_angstrom": {"O110": 2.084, "O107": 2.119, "P90": 2.456, "In99": 2.872}, "bond_angles_degrees": [89.0, 91.9, 93.4, 100.6, 116.3, 150.6], "iao_charge": 0.68, "iao_charge_in_the_clean_stack": 0.81}, {"atom": "In84", "bonds_angstrom": {"P74": 2.483, "P75": 2.503, "P92": 2.515}, "bond_angles_degrees": [115.3, 118.7, 119.3], "iao_charge": 0.42, "iao_charge_in_the_clean_stack": 0.33}, {"atom": "In81", "bonds_angstrom": {"P94": 2.463, "P78": 2.516, "P73": 2.54}, "bond_angles_degrees": [111.4, 115.6, 129.1], "iao_charge": 0.43, "iao_charge_in_the_clean_stack": 0.33}, {"atom": "In99", "bonds_angstrom": {"O105": 2.105, "O111": 2.166, "O137": 2.17, "In98": 2.872}, "bond_angles_degrees": [84.2, 86.6, 88.1, 91.3, 107.0, 163.9], "iao_charge": 0.79, "iao_charge_in_the_clean_stack": 1.0}, {"atom": "P94", "bonds_angstrom": {"In81": 2.463, "In102": 2.532, "In86": 2.554}, "bond_angles_degrees": [90.2, 102.8, 108.9], "iao_charge": -0.38, "iao_charge_in_the_clean_stack": -0.35}, {"atom": "In97", "bonds_angstrom": {"O109": 2.042, "O107": 2.088, "O112": 2.181, "P91": 2.548}, "bond_angles_degrees": [82.7, 96.8, 106.8, 114.1, 116.5, 138.3], "iao_charge": 1.05, "iao_charge_in_the_clean_stack": 0.86}, {"atom": "P96", "bonds_angstrom": {"In104": 2.482, "In83": 2.517, "In88": 2.545}, "bond_angles_degrees": [95.1, 98.4, 102.0], "iao_charge": -0.34, "iao_charge_in_the_clean_stack": -0.31}, {"atom": "O184", "bonds_angstrom": {"Al202": 1.715, "Al143": 1.772, "Al207": 1.836}, "bond_angles_degrees": [89.7, 129.2, 134.8], "iao_charge": -0.92, "iao_charge_in_the_clean_stack": -0.9}], "distances_across_the_defect_angstrom": {"In98–In99": 2.87, "In84–In99": 3.87, "In98–In81": 4.51, "In98–In84": 4.6, "In81–In99": 4.89, "In84–In81": 5.16}, "new_bonds_angstrom": {"In97–O112": 2.18, "In98–In99": 2.87, "In99–O137": 2.17, "Al143–O184": 1.77}, "broken_bonds_angstrom": {"P94–In97": 3.56, "P96–In99": 4.15, "In99–O184": 3.58, "O112–Al143": 3.01}, "largest_move_of_a_host_atom_angstrom": {"within 5 Å": 1.57, "beyond": 1.12}, "localised_orbitals": [{"eV": 1.72, "spin": "both", "filling": 0.0, "share_on_the_near_atoms": 0.64, "largest_shares": {"In84": 0.28, "In98": 0.07, "In99": 0.07, "P75": 0.06}}, {"eV": 1.96, "spin": "both", "filling": 0.0, "share_on_the_near_atoms": 0.48, "largest_shares": {"In81": 0.2, "In84": 0.05, "P73": 0.04, "P78": 0.04}}, {"eV": 2.52, "spin": "both", "filling": 0.0, "share_on_the_near_atoms": 0.43, "largest_shares": {"In99": 0.11, "In98": 0.08, "In84": 0.06, "P90": 0.05}}], "included_correction_for_periodic_images_eV": 0.05, "near_atoms_angstrom": {"In99": [0.33, 0.76, 1.68], "In98": [1.51, -1.8, 1.13], "In84": [1.68, 1.72, -1.82], "In81": [-2.0, -1.89, -1.71], "O105": [-0.07, 2.83, 1.76], "O111": [-0.74, -0.16, 3.32], "O107": [0.03, -2.8, 2.26], "O137": [1.88, 1.23, 3.12], "P96": [-2.93, 2.78, 0.09], "Al145": [-0.41, -1.87, 3.7], "O110": [2.93, -1.42, 2.61], "P92": [3.03, 2.88, -0.05], "P74": [2.87, -0.07, -3.06], "P75": [-0.15, 2.97, -2.99], "P73": [-0.11, -2.97, -3.02], "P78": [-3.06, -0.02, -3.01], "P94": [-2.94, -3.25, 0.11], "P90": [3.03, -3.22, -0.17], "Al143": [-0.75, 3.44, 3.24], "In88": [-4.47, 1.47, -1.45], "In83": [-1.8, 4.36, -1.51], "Al202": [-1.1, 0.72, 4.8], "In102": [-4.48, -1.8, 1.51], "O184": [-1.6, 2.28, 4.27], "In97": [-0.45, -4.83, 2.11], "P91": [-0.23, -5.88, -0.2], "O112": [1.2, 5.64, 2.58], "O109": [-1.73, -4.9, 3.7], "In104": [-4.58, 4.45, 0.92], "In86": [-4.55, -4.36, -1.53], "Al207": [-2.53, 3.66, 5.04]}}, "higher_forms_without_the_electronic_search": {"r²SCAN": [{"eV_higher": 0.75, "net_spin_moment_mu_B": 0, "new_bonds_angstrom": {"In81–In84": 3.14, "In98–O113": 2.16}, "broken_bonds_angstrom": {"In101–O113": 2.93}}]}}, {"charge": "0", "formation_energy_eV": {"HSE06": 1.93, "HISS": 2.15, "r²SCAN": 1.9}, "in_HSE06": {"net_spin_moment_mu_B": 1, "atoms": [{"atom": "In98", "bonds_angstrom": {"O110": 2.098, "O107": 2.128, "P90": 2.458, "In99": 2.865}, "bond_angles_degrees": [90.9, 93.0, 93.8, 101.4, 116.7, 147.7], "iao_charge": 0.66, "iao_charge_in_the_clean_stack": 0.81}, {"atom": "In84", "bonds_angstrom": {"P74": 2.577, "P75": 2.584, "P92": 2.619}, "bond_angles_degrees": [103.1, 108.7, 110.1], "iao_charge": 0.17, "iao_charge_in_the_clean_stack": 0.33}, {"atom": "In81", "bonds_angstrom": {"P94": 2.466, "P78": 2.517, "P73": 2.54}, "bond_angles_degrees": [112.0, 115.3, 128.6], "iao_charge": 0.43, "iao_charge_in_the_clean_stack": 0.33}, {"atom": "In99", "bonds_angstrom": {"O105": 2.117, "O137": 2.199, "O111": 2.217, "In98": 2.865}, "bond_angles_degrees": [82.9, 84.5, 86.8, 90.2, 104.0, 166.5], "iao_charge": 0.77, "iao_charge_in_the_clean_stack": 1.0}, {"atom": "P94", "bonds_angstrom": {"In81": 2.466, "In102": 2.535, "In86": 2.555}, "bond_angles_degrees": [90.8, 102.1, 109.0], "iao_charge": -0.39, "iao_charge_in_the_clean_stack": -0.35}, {"atom": "In97", "bonds_angstrom": {"O109": 2.048, "O107": 2.075, "O112": 2.178, "P91": 2.539}, "bond_angles_degrees": [83.3, 95.9, 106.5, 113.0, 117.4, 138.8], "iao_charge": 1.04, "iao_charge_in_the_clean_stack": 0.86}, {"atom": "P96", "bonds_angstrom": {"In104": 2.477, "In83": 2.522, "In88": 2.545}, "bond_angles_degrees": [95.9, 97.8, 101.9], "iao_charge": -0.34, "iao_charge_in_the_clean_stack": -0.31}, {"atom": "O184", "bonds_angstrom": {"Al202": 1.713, "Al143": 1.774, "Al207": 1.832}, "bond_angles_degrees": [89.9, 128.2, 136.2], "iao_charge": -0.92, "iao_charge_in_the_clean_stack": -0.9}], "distances_across_the_defect_angstrom": {"In98–In99": 2.86, "In84–In99": 3.28, "In98–In84": 4.22, "In98–In81": 4.53, "In84–In81": 4.66, "In81–In99": 4.81}, "new_bonds_angstrom": {"In97–O112": 2.18, "In98–In99": 2.86, "In99–O137": 2.2, "Al143–O184": 1.77}, "broken_bonds_angstrom": {"P94–In97": 3.59, "P96–In99": 4.15, "In99–O184": 3.66, "O112–Al143": 3.01}, "largest_move_of_a_host_atom_angstrom": {"within 5 Å": 1.62, "beyond": 1.13}, "hirshfeld_spins": {"In84": 0.33, "In98": 0.12, "P75": 0.08, "In99": 0.07}, "hyperfine_couplings_MHz": [{"atom": "In84", "isotope": "In-115", "isotropic": 3259.5, "principal_values": [3156.9, 3164.6, 3457.0]}, {"atom": "In98", "isotope": "In-115", "isotropic": 1361.6, "principal_values": [1319.3, 1320.4, 1445.1]}, {"atom": "In99", "isotope": "In-115", "isotropic": -534.4, "principal_values": [-568.5, -559.3, -475.5]}, {"atom": "P75", "isotope": "P-31", "isotropic": 177.8, "principal_values": [149.6, 152.7, 231.1]}], "localised_orbitals": [{"eV": 0.83, "spin": "up", "filling": 1.0, "share_on_the_near_atoms": 0.76, "largest_shares": {"In84": 0.29, "In98": 0.1, "P75": 0.08, "In99": 0.08}}, {"eV": 1.73, "spin": "down", "filling": 0.0, "share_on_the_near_atoms": 0.7, "largest_shares": {"In84": 0.27, "In98": 0.1, "In99": 0.07, "P75": 0.07}}, {"eV": 2.12, "spin": "up", "filling": 0.0, "share_on_the_near_atoms": 0.42, "largest_shares": {"In81": 0.18, "P73": 0.04, "P78": 0.03, "In99": 0.03}}, {"eV": 2.16, "spin": "down", "filling": 0.0, "share_on_the_near_atoms": 0.39, "largest_shares": {"In81": 0.17, "P73": 0.03, "P78": 0.03, "In84": 0.03}}], "included_correction_for_periodic_images_eV": -0.01, "near_atoms_angstrom": {"In99": [0.35, 0.74, 1.58], "In84": [1.29, 1.44, -1.48], "In98": [1.52, -1.84, 1.15], "In81": [-1.99, -1.87, -1.72], "O105": [-0.06, 2.81, 1.76], "O111": [-0.73, -0.18, 3.29], "O107": [0.04, -2.86, 2.29], "O137": [1.89, 1.19, 3.09], "P96": [-2.93, 2.79, 0.08], "P74": [2.8, -0.01, -2.98], "P92": [3.0, 2.86, -0.11], "Al145": [-0.4, -1.88, 3.68], "O110": [2.98, -1.46, 2.61], "P75": [-0.14, 2.98, -2.99], "P73": [-0.11, -2.97, -3.02], "P78": [-3.07, 0.0, -3.01], "P94": [-2.94, -3.23, 0.11], "P90": [3.05, -3.23, -0.18], "Al143": [-0.74, 3.42, 3.23], "Al202": [-1.1, 0.7, 4.76], "In88": [-4.49, 1.47, -1.44], "In83": [-1.8, 4.34, -1.56], "In102": [-4.5, -1.78, 1.49], "O184": [-1.6, 2.27, 4.28], "In97": [-0.45, -4.87, 2.1], "P91": [-0.23, 5.9, -0.2], "O112": [1.2, 5.62, 2.58], "O109": [-1.73, -4.92, 3.7], "In104": [-4.58, 4.44, 0.9], "In86": [-4.56, -4.34, -1.53], "Al207": [-2.52, 3.65, 5.04]}}, "higher_forms_without_the_electronic_search": {"r²SCAN": [{"eV_higher": 0.6, "net_spin_moment_mu_B": 1, "new_bonds_angstrom": {"In81–In84": 3.05, "In97–O112": 2.15, "In98–In99": 2.82, "In99–O137": 2.17, "Al143–O184": 1.78}, "broken_bonds_angstrom": {"In84–P92": 2.91, "P94–In97": 4.23, "P96–In99": 4.21, "In99–O184": 3.63, "O112–Al143": 2.99}}, {"eV_higher": 0.75, "net_spin_moment_mu_B": 1, "new_bonds_angstrom": {"In84–In98": 3.07}}, {"eV_higher": 0.99, "net_spin_moment_mu_B": 1, "new_bonds_angstrom": {"In81–In84": 3.12, "In98–O113": 2.23}, "broken_bonds_angstrom": {"In101–O113": 2.57}}]}}, {"charge": "−1", "formation_energy_eV": {"HSE06": 3.19, "HISS": 3.69, "r²SCAN": 2.89}, "in_HSE06": {"net_spin_moment_mu_B": 0, "atoms": [{"atom": "In98", "bonds_angstrom": {"O110": 2.103, "O107": 2.14, "P90": 2.453, "In99": 2.813}, "bond_angles_degrees": [90.6, 93.5, 93.6, 100.3, 114.6, 150.3], "iao_charge": 0.66, "iao_charge_in_the_clean_stack": 0.81}, {"atom": "In84", "bonds_angstrom": {"P74": 2.613, "P75": 2.615, "In81": 3.148}, "bond_angles_degrees": [106.7, 109.7, 109.8], "iao_charge": 0.17, "iao_charge_in_the_clean_stack": 0.33}, {"atom": "In81", "bonds_angstrom": {"P78": 2.566, "P73": 2.604, "P94": 2.605, "In84": 3.148}, "bond_angles_degrees": [91.5, 92.2, 102.3, 109.9, 113.7, 143.6], "iao_charge": 0.23, "iao_charge_in_the_clean_stack": 0.33}, {"atom": "In99", "bonds_angstrom": {"O105": 2.097, "O137": 2.17, "O111": 2.199, "In98": 2.813}, "bond_angles_degrees": [85.1, 86.3, 88.8, 92.1, 105.0, 165.7], "iao_charge": 0.8, "iao_charge_in_the_clean_stack": 1.0}, {"atom": "P92", "bonds_angstrom": {"In100": 2.472, "In103": 2.57, "In87": 2.617}, "bond_angles_degrees": [97.6, 97.8, 114.3], "iao_charge": -0.38, "iao_charge_in_the_clean_stack": -0.32}, {"atom": "P94", "bonds_angstrom": {"In102": 2.528, "In86": 2.556, "In81": 2.605}, "bond_angles_degrees": [98.6, 104.8, 110.3], "iao_charge": -0.41, "iao_charge_in_the_clean_stack": -0.35}, {"atom": "In97", "bonds_angstrom": {"O109": 2.061, "O107": 2.082, "O112": 2.195, "P91": 2.527}, "bond_angles_degrees": [83.1, 95.8, 104.4, 112.5, 120.4, 137.5], "iao_charge": 1.03, "iao_charge_in_the_clean_stack": 0.86}, {"atom": "P96", "bonds_angstrom": {"In104": 2.475, "In83": 2.52, "In88": 2.553}, "bond_angles_degrees": [96.1, 97.7, 101.7], "iao_charge": -0.35, "iao_charge_in_the_clean_stack": -0.31}], "distances_across_the_defect_angstrom": {"In98–In99": 2.81, "In84–In81": 3.15, "In84–In99": 3.4, "In98–In84": 3.98, "In98–In81": 4.16, "In81–In99": 4.35}, "new_bonds_angstrom": {"In81–In84": 3.15, "In97–O112": 2.2, "In98–In99": 2.81, "In99–O137": 2.17, "Al143–O184": 1.78}, "broken_bonds_angstrom": {"In84–P92": 3.15, "P94–In97": 3.62, "P96–In99": 4.27, "In99–O184": 3.62, "O112–Al143": 2.99}, "largest_move_of_a_host_atom_angstrom": {"within 5 Å": 1.64, "beyond": 1.09}, "localised_orbitals": [{"eV": 0.46, "spin": "both", "filling": 1.0, "share_on_the_near_atoms": 0.69, "largest_shares": {"In84": 0.16, "In81": 0.1, "P75": 0.07, "P78": 0.07}}, {"eV": 2.02, "spin": "both", "filling": 0.0, "share_on_the_near_atoms": 0.54, "largest_shares": {"In81": 0.12, "In84": 0.12, "In98": 0.05, "In99": 0.04}}], "included_correction_for_periodic_images_eV": 0.02, "near_atoms_angstrom": {"In99": [0.4, 0.73, 1.69], "In84": [0.68, 0.86, -1.7], "In81": [-1.55, -1.35, -1.59], "In98": [1.54, -1.78, 1.16], "O105": [-0.07, 2.77, 1.78], "O111": [-0.71, -0.18, 3.35], "O107": [0.08, -2.84, 2.3], "P92": [2.81, 2.65, -0.21], "O137": [1.93, 1.21, 3.16], "P96": [-2.97, 2.79, 0.06], "P74": [2.75, -0.04, -3.01], "P94": [-2.79, -3.0, 0.0], "Al145": [-0.37, -1.89, 3.7], "P75": [-0.19, 2.94, -3.01], "O110": [3.01, -1.45, 2.63], "P73": [-0.13, -2.96, -3.05], "P78": [-3.13, 0.02, -3.08], "P90": [3.01, -3.21, -0.2], "In100": [1.28, 4.24, 0.92], "In83": [-1.83, 4.33, -1.58], "In88": [-4.52, 1.46, -1.47], "In102": [-4.44, -1.75, 1.46], "In103": [4.69, 1.75, 1.29], "In97": [-0.44, -4.84, 2.04], "P91": [-0.23, 5.88, -0.23], "O112": [1.2, 5.61, 2.55], "In87": [4.22, 4.4, -1.54], "In86": [-4.46, -4.22, -1.5], "O109": [-1.71, -4.94, 3.66], "In104": [-4.63, 4.44, 0.86]}}, "higher_forms_without_the_electronic_search": {"r²SCAN": [{"eV_higher": 0.14, "net_spin_moment_mu_B": 0, "new_bonds_angstrom": {"In81–In84": 3.1, "In98–In99": 2.83, "In99–O137": 2.18, "Al143–O184": 1.82}, "broken_bonds_angstrom": {"In84–P92": 2.93, "P96–In99": 4.18, "In99–O184": 3.59, "O112–Al143": 2.71}}, {"eV_higher": 0.25, "net_spin_moment_mu_B": 0, "new_bonds_angstrom": {"In81–In84": 2.93, "In84–In99": 2.91, "In98–O113": 2.15, "In99–O137": 2.21, "Al143–O184": 1.82}, "broken_bonds_angstrom": {"In84–P92": 3.14, "P96–In99": 3.88, "In99–O184": 3.64, "In101–O113": 2.87, "O112–Al143": 2.87}}, {"eV_higher": 0.86, "net_spin_moment_mu_B": 0, "new_bonds_angstrom": {"In84–In98": 2.98}}]}}], "to_add_to_HSE06's_formation_energies_eV": {"with P from InP that is in equilibrium with the element In": -0.67}, "HSE06's levels beyond that range, without the electronic search, eV": {"−1/−2": 1.85, "−1/−3": 1.84}, "charges_tried_and_not_held": {"r²SCAN": {"−4": "an electron lay in the stack's own empty states, wholly or in part"}}, "agreement_of_the_functionals": {"formation_energies_of_one_sign": "5 of 5"}, "run_times": ["r²SCAN relaxation in our DFT code (262 atoms): 101 s on 16 vCPUs (AMD EPYC).", "search of the defect's forms with the learned potential PET-MAD, 2 runs (261 atoms): 405 to 415 s each on 16 vCPUs (AMD EPYC).", "r²SCAN single point with a search for lower states in our DFT code (262 atoms): 168 s on 16 vCPUs (AMD EPYC).", "r²SCAN rough single points on the proposed forms in our DFT code, 5 runs (261 atoms): 141 to 188 s each on 16 vCPUs (AMD EPYC, Intel Xeon, Intel Xeon 6975P-C).", "r²SCAN relaxation in our DFT code, 56 runs (261 to 262 atoms): 13 to 84 s each on one H100.", "relaxations with a learned potential, and not DFT, 13 runs (261 atoms): 7 to 22 s each on one shared H100.", "r²SCAN single point with a search for lower states in our DFT code, 7 runs (261 atoms): 14 to 18 s each on one H100.", "HSE06 relaxation in our DFT code (262 atoms): 233 s on 32 vCPUs (AMD EPYC).", "HSE06 single point with a search for lower states in our DFT code (262 atoms): 54 s on one H200.", "HSE06 relaxation in our DFT code, 16 runs (261 to 523 atoms): 21 to 174 s each on one H100.", "HSE06 single point with a search for lower states in our DFT code, 12 runs (261 atoms): 45 to 57 s each on one H100.", "HISS single point with a search for lower states in our DFT code, 5 runs (261 atoms): 62 to 83 s each on one H100.", "HISS single point with a search for lower states in our DFT code (262 atoms): 61 s on one H200.", "TASK single point with a search for lower states in our DFT code, 5 runs (261 atoms): 16 to 19 s each on one H100.", "TASK single point with a search for lower states in our DFT code (262 atoms): 163 s on 16 vCPUs (AMD EPYC).", "HSE06 relaxation in our DFT code (524 atoms): 54 s on one H200."]}